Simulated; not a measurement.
{"formula": "Mg3PtO2(BO3)2", "space_group": "C2/m", "property": "electronic permittivity and Born charges", "method": {"name": "HSE06 perturbation theory, with the ions held, on the structure from r²SCAN", "program": "dft", "known_error": "In our tests of HSE06 on 19 crystals without moments, the electronic permittivity was typically 2% from the measured one, and at worst 35% too low."}, "notes": ["The indices and the reflectance, at normal incidence, hold well below the gap and above the vibrations, and the polarisability is by Clausius and Mossotti's relation. A single permittivity is a mean over directions, and the single index and the reflectance follow from the mean electronic permittivity. The principal indices are listed lowest first, and the birefringence is their spread.", "Tensors have x along a and y in the plane of a and b, and a Born tensor is that of the atom at its site's listed position, with a row for each direction of the field. An element's sites are numbered in the structure's order.", "The structure's stability wasn't tested in HSE06.", "The values leave out spin–orbit coupling.", "The remaining notes are on the crystal's structure and ground state.", "In our tests on compounds of Rh, Ir, Pd, Pt or Au with oxygen or a halogen, the gap in r²SCAN was typically 30 to 50% narrower than HSE06's, which may itself be too wide."], "values": {"electronic_permittivity": 3.63, "refractive_index": 1.91, "principal_refractive_indices": [1.776, 1.924, 2.011], "birefringence": 0.235, "reflectance_below_the_gap": 0.097, "electronic_polarisability_Å3_per_formula_unit": 15.3, "electronic_permittivity_tensor": [[3.27, 0, 0.23], [0, 4.04, 0], [0.23, 0, 3.58]], "born_charges_e": [{"site": "Mg1", "mean": 2.0, "tensor": [[1.21, 0, -0.26], [0, 2.05, 0], [-0.37, 0, 2.75]]}, {"site": "Mg2", "mean": 2.3, "tensor": [[2.53, 0, 0.09], [0, 2.05, 0], [-0.17, 0, 2.32]]}, {"site": "Pt", "mean": 2.88, "tensor": [[1.56, 0, 0.62], [0, 4.79, 0], [0.5, 0, 2.3]]}, {"site": "B", "mean": 2.11, "tensor": [[2.92, 0, -0.38], [0, 0.83, 0], [0.75, 0, 2.58]]}, {"site": "O1", "mean": -1.61, "tensor": [[-1.01, 0, 0.23], [0, -2.71, 0], [0.39, 0, -1.12]]}, {"site": "O2", "mean": -1.78, "tensor": [[-2.02, 0, 0.55], [0, -1.27, 0], [0.24, 0, -2.04]]}, {"site": "O3", "mean": -1.93, "tensor": [[-1.75, 0, -0.36], [0, -1.4, 0], [-0.6, 0, -2.62]]}, {"site": "O4", "mean": -1.54, "tensor": [[-2.06, 0, -0.3], [0, -0.91, 0], [-0.67, 0, -1.64]]}]}, "structure": {"cell": {"a": 16.818, "b": 3.118, "c": 5.214, "beta": 90.37}, "sites": [["Mg", "2a", 0, 0, 0], ["Mg", "4i", 0.185, 0, 0.3338], ["Pt", "2d", 0, 0.5, 0.5], ["B", "4i", 0.3503, 0, 0.1572], ["O", "4i", 0.0589, 0, 0.342], ["O", "4i", 0.3088, 0, 0.38], ["O", "4i", 0.3223, 0, 0.9164], ["O", "4i", 0.4363, 0, 0.1704]], "relaxed_in": "r²SCAN", "starting_structure": "a calculated one from the Open Quantum Materials Database"}, "ground_state": {"method": "r²SCAN", "program": "dft", "energy_above_hull_meV_per_atom": 0, "magnetic_order": "none"}, "run_times": {"this_property": ["HSE06 single point (14 atoms, 36 k-points): 12 s on 16 vCPUs (AMD EPYC).", "HSE06 DFPT permittivity and Born charges with their ground state (14 atoms, 36 k-points, further k-points of its own for the field's response): 62 s on 16 vCPUs (AMD EPYC).", "Together these used 20 vCPU-minutes."]}}